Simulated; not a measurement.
{"formula": "La3CoC4", "space_group": "C2/m", "property": "relaxed structure and formation energy", "method": {"name": "r²SCAN", "program": "dft", "known_error": "On alloys and other crystals with few anions or none in our tests, it missed measured formation enthalpies by 0.05 eV per atom and volumes by 1.5% on average. Its competing phases and elements may have used any of our builds. Put on one zero, their energies agreed within 0.13 meV per atom in nine of ten, but about one magnetic run in fifty ended in another state."}, "notes": ["A learned potential took the relaxation's first steps, and DFT finished it. No distortion of lower symmetry was looked for, except any that an order of spins or orbitals brings, so the crystal may be unstable against one.", "The hull is built from a list of measured and predicted phases of these elements, in the same method. Most of those were relaxed by a learned potential and then loosely by DFT, which in a few left the potential's cell as it was.", "In our tests the cohesive energies of 22 transition metals missed by 0.4 eV per atom on average, and a compound carries its elements' errors in proportion.", "The states at the Fermi level are averaged over about 0.1 eV.", "A label such as La1 counts that element's sites, in the structure's order.", "r²SCAN puts the magnetic metals Cr, Fe and Co too low in energy beside many of their compounds, so one that has been made can seem unstable, most of all where that element is among its competing phases. In our tests, the formation energies of CoSb, Co₂P, Zr₂Co, HfCo₂, FeGe, FeSi and Cr₃Si lay about 0.1 to 0.2 eV per atom above measured ones, but those of Pt's alloys with Cr or Fe (CrPt₃, FePt, FePt₃ and Fe₃Pt) lay about as far below."], "values": {"formation_energy_eV_per_atom": -0.314, "energy_above_hull_meV_per_atom": 0, "cohesive_energy_eV_per_atom": 6.19, "band_gap_eV": 0.0, "states_at_fermi_level_per_eV_per_atom": 0.19, "unenhanced_sommerfeld_coefficient_mJ_per_K2_per_mol_of_atoms": 0.45, "density_g_per_cm3": 6.39, "volume_Å3_per_atom": 17.02, "magnetic_order": "none", "dimensions_of_bonding": 3, "is_polar": false, "nearest_neighbours_Å": {"C–C": 1.33, "Co–C": 1.8, "La–C": 2.61}, "neighbours": {"La1": "4 C at 2.78 Å, 4 Co at 2.90 Å and 6 La (2 at 3.30, 2 at 3.83 and 2 at 3.94 Å) [4 more C at 3.36 Å]", "La2": "7 C at 2.61 to 2.95 Å, 8 La (1 at 3.30 and 7 at 3.75 to 3.94 Å) and 2 Co at 3.49 Å", "Co": "2 C at 1.80 Å (180° apart) and 4 La at 2.90 Å", "C1": "1 C at 1.33 Å and 5 La (1 at 2.61, 2 at 2.85 and 2 at 2.95 Å)", "C2": "1 C at 1.33 Å, 1 Co at 1.80 Å (C–C–Co 179°) and 4 La (2 at 2.72 and 2 at 2.78 Å)"}, "shortest_distances_of_other_pairs_Å": {"Co–Co": 3.83}, "lowest_mixture_of_other_formulas": [{"formula": "La7Co2C12", "space_group": "P-3", "share_of_atoms": 0.477, "formation_energy_eV_per_atom": -0.336, "structure_is_from": "our own calculations"}, {"formula": "LaCoC2", "space_group": "Cc", "share_of_atoms": 0.318, "formation_energy_eV_per_atom": -0.307, "structure_is_from": "the Materials Project"}, {"formula": "La2C", "space_group": "R-3m", "share_of_atoms": 0.204, "formation_energy_eV_per_atom": -0.223, "structure_is_by_analogy": true}], "energy_above_that_mixture_meV_per_atom": -11}, "structure": {"cell": {"a": 16.515, "b": 3.831, "c": 4.35, "beta": 98.33}, "sites": [["La", "2a", 0, 0, 0], ["La", "4i", 0.1752, 0, 0.7175], ["Co", "2d", 0, 0.5, 0.5], ["C", "4i", 0.3346, 0, 0.7725], ["C", "4i", 0.4049, 0, 0.6549]], "relaxed_in": "r²SCAN", "before_relaxation": {"source": "a guess, made by putting other elements into a known structure and scaling its cell", "space_group": "C2/m", "cell": {"a": 16.768, "b": 3.743, "c": 4.287, "beta": 97.75}, "sites": [["La", "2a", 0, 0, 0], ["La", "4i", 0.1732, 0, 0.7247], ["Co", "2d", 0, 0.5, 0.5], ["C", "4i", 0.3339, 0, 0.7708], ["C", "4i", 0.4036, 0, 0.6602]]}}, "notes_on_the_results": {"notes": ["Through its 4 C, La1 shares edges with 4 La, and corners with 4 La (La–C–La 174°). Through its 7 C, La2 shares faces with 2 La, edges with 7 La, and corners with 6 La. That count leaves out Co.", "The formation energy is relative to double hcp La, ferromagnetic fcc Co (lower in r²SCAN than its usual form) and graphite.", "No other structure of this formula was found to lie lower.", "No lower state came from starting with parallel or opposed spins.", "It has no gap, as the valence and conduction bands overlap, by at least 0.43 eV."]}, "run_times": {"relaxation_and_ground_state": ["The learned potential PET-OMat, first guess at the structure, which DFT may not use (8 atoms): 9 s on 4 vCPUs (AMD EPYC).", "r²SCAN single point, 9 runs (8 atoms): from 13 s (288 k-points, light settings) to 27 s (243 k-points, spin-polarised, light settings) on 4 vCPUs (Intel Xeon), summing to 2.7 min.", "r²SCAN single point, 5 runs: from 12 s (16 atoms, 144 k-points, spin-polarised, light settings) to 25 s (16 atoms, 140 k-points, spin-polarised, light settings) on 16 vCPUs (Intel Xeon), summing to 99 s.", "r²SCAN relaxation (8 atoms, 280 k-points, 6 steps): 17 s on 16 vCPUs (Intel Xeon).", "r²SCAN single point with band energies, 2 runs (8 atoms, 320 k-points): 11 s (bands at 432 k-points) and 32 s (bands at 1,504 k-points) on 16 vCPUs (Intel Xeon).", "r²SCAN single point with band energies, 2 runs (8 atoms, 320 k-points, bands at 63 k-points): 22 to 23 s each on 4 vCPUs (Intel Xeon).", "Together these used 57 vCPU-minutes."]}}